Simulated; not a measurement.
{"series": "Mg on B's site in different crystals", "what_changes": "the host, in order of its band gap", "about": "These values are gathered from the members' own records, and the series may have further members that aren't given here. A pair of members is compared in the methods that have both. The methods disagree on it if two put it in opposite orders, each by more than any stated margin, and it's otherwise too close to tell if one is within that margin. Signs are counted likewise. A percentage is null where the mean size is within the margin. Agreement between methods doesn't show that they're right.", "quantities": [{"quantity": "the donor level, at which it stops being positive, in eV below the conduction-band bottom", "methods_and_checks": ["Each member is one guest atom in a supercell at one k-point, corrected for the cell's size, and usually by a larger cell in r²SCAN, which in narrow gaps has four. With VASP its structures were searched for in PBEsol and relaxed in r²SCAN, with rVV10 where that is named. The hybrids HSE06 and DD-RSH-CAM, in our DFT code, start mainly from those and from each other's, and r²SCAN's levels are set against HSE06's band edges, so the three aren't independent. Spin–orbit coupling is left out. Where an element has several sites, members may be on different ones. A value that isn't settled is left out, and the members' own records have further doubts. On 104 measured levels r²SCAN was 14% of the gap off on average, which passed our mark. It missed on 3d metals on a site and in Ge. On 105 measured levels HSE06 was 13% of the gap off on average, which passed our mark. It missed on 3d metals on a site, on interstitials and in Ge. On 98 measured levels DD-RSH-CAM was 16% of the gap off on average, which passed our mark. It missed on 3d metals on a site, on interstitials, in Ge, on single acceptors, on interstitial hydrogen and on 3d metals. The tests of the method as it's run here weren't blind: the calculation, and our rules for which values count, were refined after results on those cases had been seen, though nothing was fitted to them. In earlier blind tests against measurement, all three passed our mark on hydrogen and missed it on single donors, and r²SCAN passed it on 3d metals and missed it on single acceptors. A level in the gap is never negative, so the tally of signs says nothing here."], "members": [{"member": "BAs (F-43m)", "note": "None is counted, though there may be one, in each method."}, {"member": "BP (F-43m)", "note": "None is counted, though there may be one, in r²SCAN.", "HSE06": 1.85, "DD-RSH-CAM": 1.75}, {"member": "Al7BN8 (Cm)", "note": "None is counted, though there may be one, in r²SCAN and HSE06. In DD-RSH-CAM a state came from a start with a further trapped hole, which r²SCAN wasn't given.", "DD-RSH-CAM": 5.65}, {"member": "BN (P6_3/mmc)", "r²SCAN+rVV10": 4.27, "HSE06": 4.44, "DD-RSH-CAM": 5.05}, {"member": "BN (F-43m)", "note": "It isn't settled in r²SCAN. It has no larger supercell.", "HSE06": 5.66, "DD-RSH-CAM": 6.06}], "agreement": {"margin": 0.05, "all methods": {"on_each_member's_sign": {"agree": 3, "disagree": 0}, "on_each_pair's_order": {"agree": 3, "disagree": 0}}, "HSE06 against DD-RSH-CAM": {"on_each_member's_sign": {"agree": 3, "disagree": 0}, "on_each_pair's_order": {"agree": 3, "disagree": 0}, "mean_difference": -0.303, "mean_absolute_difference_as_percent_of_the_mean_size": 8.6, "mean_absolute_difference_in_changes_between_members_as_percent_of_their_mean_size": 16.5}}}, {"quantity": "the acceptor level, at which it turns negative, in eV above the valence-band top", "methods_and_checks": ["Each member is one guest atom in a supercell at one k-point, corrected for the cell's size, and usually by a larger cell in r²SCAN, which in narrow gaps has four. With VASP its structures were searched for in PBEsol and relaxed in r²SCAN, with rVV10 where that is named. The hybrids HSE06 and DD-RSH-CAM, in our DFT code, start mainly from those and from each other's, and r²SCAN's levels are set against HSE06's band edges, so the three aren't independent. Spin–orbit coupling is left out. Where an element has several sites, members may be on different ones. A value that isn't settled is left out, and the members' own records have further doubts. On 104 measured levels r²SCAN was 14% of the gap off on average, which passed our mark. It missed on 3d metals on a site and in Ge. On 105 measured levels HSE06 was 13% of the gap off on average, which passed our mark. It missed on 3d metals on a site, on interstitials and in Ge. On 98 measured levels DD-RSH-CAM was 16% of the gap off on average, which passed our mark. It missed on 3d metals on a site, on interstitials, in Ge, on single acceptors, on interstitial hydrogen and on 3d metals. The tests of the method as it's run here weren't blind: the calculation, and our rules for which values count, were refined after results on those cases had been seen, though nothing was fitted to them. In earlier blind tests against measurement, all three passed our mark on hydrogen and missed it on single donors, and r²SCAN passed it on 3d metals and missed it on single acceptors. A level in the gap is never negative, so the tally of signs says nothing here."], "members": [{"member": "BAs (F-43m)", "note": "A spread carrier makes it less sure in HSE06 and DD-RSH-CAM. It isn't settled in r²SCAN.", "HSE06": 0.44, "DD-RSH-CAM": 0.51}, {"member": "BP (F-43m)", "r²SCAN": 0.77, "HSE06": 0.57, "DD-RSH-CAM": 0.64}, {"member": "Al7BN8 (Cm)", "note": "It rests on a trapped carrier's orbital in r²SCAN. In DD-RSH-CAM a state came from a start with a further trapped hole, which r²SCAN wasn't given.", "r²SCAN": 0.77, "HSE06": 0.37, "DD-RSH-CAM": 0.96}, {"member": "BN (P6_3/mmc)", "r²SCAN+rVV10": 2.23, "HSE06": 2.0, "DD-RSH-CAM": 2.66}, {"member": "BN (F-43m)", "note": "It rests on a trapped carrier's orbital in r²SCAN. It has no larger supercell.", "r²SCAN": 1.3, "HSE06": 0.82, "DD-RSH-CAM": 1.21}], "agreement": {"margin": 0.05, "all methods": {"on_each_member's_sign": {"agree": 5, "disagree": 0}, "on_each_pair's_order": {"agree": 8, "disagree": 2}}, "DD-RSH-CAM against HSE06": {"on_each_member's_sign": {"agree": 5, "disagree": 0}, "on_each_pair's_order": {"agree": 8, "disagree": 2}, "mean_difference": 0.356, "mean_absolute_difference_as_percent_of_the_mean_size": 42.4, "mean_absolute_difference_in_changes_between_members_as_percent_of_their_mean_size": 46.7}, "r²SCAN against HSE06": {"on_each_member's_sign": {"agree": 3, "disagree": 0}, "on_each_pair's_order": {"agree": 2, "disagree": 0, "too_close_to_tell": 1}, "mean_difference": 0.36, "mean_absolute_difference_as_percent_of_the_mean_size": 61.4, "mean_absolute_difference_in_changes_between_members_as_percent_of_their_mean_size": 62.2}}}, {"quantity": "formation energy from the elements at 0 K, with the Fermi level in mid-gap, in eV", "methods_and_checks": ["The guest comes from its element at 0 K, and any atom that it replaces returns to its own, so no compound limits their chemical potentials. The Fermi level is in the middle of HSE06's gap, and each method has its own lowest charge there. The elements have r²SCAN's structures and magnetic orders in each method, but for weak moments and moves worth under 0.05 eV, and any change that r²SCAN found in a larger supercell is added in each. Unless it's noted otherwise, the r²SCAN and rev-vdW-DF2 values are VASP's, shifted by our DFT code's difference from it on single points in r²SCAN. The HSE06 value comes from the same code and supercells as its levels, with no dispersion forces. The rev-vdW-DF2 value comes from single points in VASP on r²SCAN's structures and spins, at each charge within 0.5 eV of the lowest in r²SCAN. HSE06's and rev-vdW-DF2's formation energies haven't been checked against measurements."], "members": [{"member": "BAs (F-43m)", "r²SCAN": 2.46, "HSE06": 2.53, "rev-vdW-DF2": 2.49}, {"member": "BP (F-43m)", "r²SCAN": 4.29, "HSE06": 4.25, "rev-vdW-DF2": 4.1}, {"member": "Al7BN8 (Cm)", "note": "In DD-RSH-CAM a state came from a start with a further trapped hole, which r²SCAN wasn't given.", "r²SCAN": -1.44, "HSE06": -1.36, "rev-vdW-DF2": -1.1}, {"member": "BN (P6_3/mmc)", "r²SCAN+rVV10": 5.09, "HSE06": 5.33, "rev-vdW-DF2": 5.01}, {"member": "BN (F-43m)", "note": "It has no larger supercell.", "r²SCAN": 5.23, "HSE06": 5.28, "rev-vdW-DF2": 5.33}], "agreement": {"margin": 0.1, "all methods": {"on_each_member's_sign": {"agree": 5, "disagree": 0}, "on_each_pair's_order": {"agree": 9, "disagree": 0, "too_close_to_tell": 1}}, "rev-vdW-DF2 against HSE06": {"on_each_member's_sign": {"agree": 5, "disagree": 0}, "on_each_pair's_order": {"agree": 9, "disagree": 0, "too_close_to_tell": 1}, "mean_difference": -0.04, "mean_absolute_difference_as_percent_of_the_mean_size": 4.4, "mean_absolute_difference_in_changes_between_members_as_percent_of_their_mean_size": 8.4}, "r²SCAN against HSE06": {"on_each_member's_sign": {"agree": 4, "disagree": 0}, "on_each_pair's_order": {"agree": 6, "disagree": 0}, "mean_difference": -0.04, "mean_absolute_difference_as_percent_of_the_mean_size": 1.8, "mean_absolute_difference_in_changes_between_members_as_percent_of_their_mean_size": 1.8}}}]}